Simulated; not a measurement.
{"formula": "BiTeO4", "space_group": "Cc", "property": "dielectric response", "method": {"name": "r²SCAN perturbation theory, at 0 K", "program": "dft", "known_error": "In our tests of r²SCAN on salts of Pb or Bi, without spin–orbit coupling, the static permittivity was typically 17% from the measured one and up to 68% (12 crystals), and no electronic permittivity under 10 was compared with a measurement."}, "notes": ["r²SCAN can greatly overstate the polar distortion of a salt of Pb or Bi, and the frequencies and the static permittivity may then be well off.", "The indices and the reflectance, at normal incidence, hold well below the gap and above the vibrations, and the polarisability is by Clausius and Mossotti's relation. A single permittivity is a mean over directions, and the single index and the reflectance follow from the mean electronic permittivity. The principal indices are listed lowest first, and the birefringence is their spread.", "Tensors have x along a and y in the plane of a and b, and a Born tensor is that of the atom at its site's listed position, with a row for each direction of the field. An element's sites are numbered in the structure's order.", "The listed frequencies are harmonic, at Γ and transverse, with each degenerate set given once. Stability away from Γ wasn't calculated.", "The static permittivity is for a cell that keeps its shape, so it leaves out any part from a piezoelectric strain.", "The remaining notes are on the crystal's structure and ground state.", "With spin–orbit coupling a gap in r²SCAN is usually too narrow, so it needn't be nearer the real one than the gap without."], "caution": "Some of these results are doubtful; see the notes after them.", "values": {"static_permittivity": 34.3, "electronic_permittivity": 5.27, "ionic_permittivity": 29.0, "refractive_index": 2.3, "principal_refractive_indices": [2.233, 2.263, 2.388], "birefringence": 0.155, "reflectance_below_the_gap": 0.155, "electronic_polarisability_Å3_per_formula_unit": 11.8, "static_permittivity_tensor": [[46.1, 0, 11.3], [0, 26.1, 0], [11.3, 0, 30.7]], "electronic_permittivity_tensor": [[5.57, 0, 0.24], [0, 4.99, 0], [0.24, 0, 5.25]], "born_charges_e": [{"site": "Bi1", "mean": 5.17, "tensor": [[5.27, 0, 0.19], [0.04, 5.97, 0.28], [0.32, 0.27, 4.27]]}, {"site": "Bi2", "mean": 4.52, "tensor": [[5.07, -0.76, 0.46], [-0.81, 3.72, -0.44], [0.31, -0.66, 4.78]]}, {"site": "Te1", "mean": 5.82, "tensor": [[5.52, -0.44, -0.27], [0.07, 5.07, -0.46], [0.02, -0.33, 6.87]]}, {"site": "Te2", "mean": 4.64, "tensor": [[5.52, -1.32, 0.84], [-1.5, 3.62, 0.04], [0.54, 0.28, 4.79]]}, {"site": "O1", "mean": -2.43, "tensor": [[-1.9, -0.64, -0.23], [-0.62, -2.34, 0.54], [-0.45, 0.62, -3.04]]}, {"site": "O2", "mean": -2.71, "tensor": [[-3.13, 0.8, -0.37], [0.33, -2.48, 0.34], [-0.13, 0.24, -2.53]]}, {"site": "O3", "mean": -2.59, "tensor": [[-3.54, -0.25, 0.8], [-0.66, -2.24, -0.26], [0.6, -0.48, -1.98]]}, {"site": "O4", "mean": -2.44, "tensor": [[-1.94, -0.43, -1.18], [-0.53, -1.97, -0.02], [-0.51, 0.37, -3.42]]}, {"site": "O5", "mean": -2.31, "tensor": [[-1.96, -0.49, -0.69], [-0.57, -2.08, 0.05], [-0.61, -0.28, -2.9]]}, {"site": "O6", "mean": -2.59, "tensor": [[-3.99, -0.43, 0.83], [-1.16, -2.04, -0.01], [0.35, -0.36, -1.73]]}, {"site": "O7", "mean": -2.55, "tensor": [[-2.98, 0.47, -0.14], [0.28, -2.54, 0.82], [0.04, 0.66, -2.14]]}, {"site": "O8", "mean": -2.53, "tensor": [[-1.94, -0.48, -0.23], [-0.36, -2.67, 1.03], [-0.48, 0.64, -2.98]]}], "infrared_active_frequencies_cm-1": [57, 57, 59, 65, 68, 85, 85, 95, 106, 107, 113, 119, 122, 134, 146, 147, 159, 161, 164, 172, 179, 185, 193, 195, 200, 227, 231, 248, 249, 265, 265, 276, 285, 297, 299, 326, 341, 345, 350, 362, 363, 374, 381, 386, 406, 406, 425, 430, 439, 443, 447, 502, 504, 508, 508, 554, 569, 573, 594, 610, 614, 632, 646, 650, 672, 710, 719, 724, 743], "permittivity_that_each_adds": [0.23, 0.07, 0.47, 6.58, 0.33, 0.01, 0.35, 0.09, 1.06, 0.57, 2.45, 2.47, 0.01, 3.06, 0.65, 0.55, 0.01, 0.84, 0.27, 0.95, 0.03, 0.82, 0.06, 0.29, 0.05, 1.34, 0.19, 0.0, 0.36, 0.04, 0.02, 0.42, 0.0, 0.12, 0.02, 1.12, 0.36, 0.04, 0.0, 0.36, 0.17, 0.2, 0.02, 0.07, 0.02, 0.12, 0.25, 0.08, 0.0, 0.13, 0.01, 0.09, 0.17, 0.02, 0.04, 0.2, 0.27, 0.11, 0.01, 0.0, 0.04, 0.1, 0.07, 0.08, 0.04, 0.03, 0.0, 0.02, 0.0], "other_optical_frequencies_cm-1": [], "highest_polar_longitudinal_frequency_cm-1": 749}, "measured": ["Measured on Bi2Te2O8 (phase not stated): static permittivity 39 (ceramic, microwave frequency, sintered in oxygen)."], "structure": {"cell": {"a": 12.84, "b": 5.606, "c": 10.297, "beta": 114.69}, "sites": [["Bi", "4a", 0, 0.0352, 0], ["Bi", "4a", 0.2248, 0.4554, 0.5849], ["Te", "4a", 0.0027, 0.4919, 0.239], ["Te", "4a", 0.2727, 0.0803, 0.8569], ["O", "4a", 0.0747, 0.2796, 0.4003], ["O", "4a", 0.1034, 0.2648, 0.8593], ["O", "4a", 0.1056, 0.3786, 0.16], ["O", "4a", 0.1845, 0.101, 0.6517], ["O", "4a", 0.3165, 0.3961, 0.8394], ["O", "4a", 0.3933, 0.0912, 0.3226], ["O", "4a", 0.4032, 0.2546, 0.626], ["O", "4a", 0.4291, 0.2161, 0.0873]], "relaxed_in": "r²SCAN", "starting_structure": "a calculated one from the Materials Project"}, "ground_state": {"method": "r²SCAN", "program": "dft", "energy_above_hull_meV_per_atom": 0, "magnetic_order": "none"}, "notes_on_the_results": {"notes": ["The k-mesh may be coarse for the vibrations. It wasn't refined further, since a small error in their forces would change the static permittivity by under 4%.", "Of the 29.0 that the ions add to the mean permittivity, 6.58 comes from the vibration at 65 cm⁻¹ (kinetic energy 76% Bi and 16% Te), 3.06 from that at 134 cm⁻¹ (52% O, 26% Bi and 22% Te) and 2.47 from that at 119 cm⁻¹ (41% Bi, 33% Te and 25% O). The lowest vibration that adds 0.1 or more is at 57 cm⁻¹ (88% Bi), and adds 0.23. The polar vibrations' mean frequency, weighted by what each adds and taken over inverse squares, is 102 cm⁻¹.", "The lowest optical vibration's kinetic energy is 88% Bi, and the highest one's 92% O.", "The remaining notes are on the crystal's structure and ground state.", "Without spin–orbit coupling, a wide gap in r²SCAN of an oxide of Bi is typically within about 10% of the measured edge of absorption."]}, "run_times": {"this_property": ["r²SCAN DFPT Γ-point phonons, permittivity and Born charges with their ground state (24 atoms, 30 k-points, further k-points of its own for the field's response): 6 s on one H100 GPU."]}}